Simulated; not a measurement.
{"series": "Interstitials at the 30° Shockley partial (P core) in InP", "what_changes": "the defect", "about": "These values are gathered from the members' own records, and the series may have further members that aren't given here. A pair of members is compared in the methods that have both. The methods disagree on it if two put it in opposite orders, each by more than any stated margin, and it's otherwise too close to tell if one is within that margin. Signs are counted likewise. A percentage is null where the mean size is within the margin. Agreement between methods doesn't show that they're right.", "quantities": [{"quantity": "the binding energy at the best place found, with the Fermi level at mid-gap unless a note says otherwise, in eV (positive for attraction)", "methods_and_checks": ["Plane-wave PAW DFT, on periodic arrays of dislocations 1 to 4 nm apart. r²SCAN relaxed the structures, and the other methods are single points. This kind of calculation missed its small check against measurements. In Si, r²SCAN binds neutral O 44% and neutral B 90% more strongly than measured, and neutral Au 53% more weakly, though measurements average over sites. A weaker check of sites, mostly against images of nitride alloys, passed with 9 of 10: in eight cases in GaN, AlN and diamond (four from one experiment) r²SCAN puts the solute on the observed side of the core, as its size alone would, and in GaN it picks the dislocation that gathers more Al, but not the one that gathers more Mg. Binding energies in other hosts, and the charge levels, are unchecked."], "members": [{"member": "H", "note": "Its charge is −1 at the core and +1 in the perfect crystal. Its record lists doubts.", "r²SCAN": 0.91, "HSE06": 0.68, "dielectric-dependent r²SCAN hybrid": 0.88}, {"member": "Li", "note": "Its charge is +1 at the core and +1 in the perfect crystal. Its record lists doubts.", "r²SCAN": -0.04, "HSE06": -0.05, "dielectric-dependent r²SCAN hybrid": -0.05}, {"member": "Be", "note": "Its charge is 0 at the core and +2 in the perfect crystal.", "r²SCAN": 1.72, "HSE06": 1.57, "dielectric-dependent r²SCAN hybrid": 1.79}, {"member": "O", "r²SCAN": 0.88, "HSE06": 0.87, "dielectric-dependent r²SCAN hybrid": 0.9}, {"member": "F", "note": "Its charge is −1 at the core and −1 in the perfect crystal. Its record lists doubts.", "r²SCAN": 0.77, "HSE06": 0.8, "dielectric-dependent r²SCAN hybrid": 0.77}, {"member": "Ni", "note": "Its charge is −1 at the core and +1 in the perfect crystal. Its record lists doubts.", "r²SCAN": 0.66, "HSE06": 0.45, "dielectric-dependent r²SCAN hybrid": 0.65}, {"member": "Cu", "note": "Its charge is −1 at the core and +1 in the perfect crystal. Its record lists doubts.", "r²SCAN": 0.82, "HSE06": 0.56, "dielectric-dependent r²SCAN hybrid": 0.8}], "agreement": {"margin": 0.03, "all methods": {"on_each_member's_sign": {"agree": 7, "disagree": 0}, "on_each_pair's_order": {"agree": 18, "disagree": 2, "too_close_to_tell": 1}}, "HSE06 against r²SCAN": {"on_each_member's_sign": {"agree": 7, "disagree": 0}, "on_each_pair's_order": {"agree": 18, "disagree": 2, "too_close_to_tell": 1}, "mean_difference": -0.12, "mean_absolute_difference_as_percent_of_the_mean_size": 15.5, "mean_absolute_difference_in_changes_between_members_as_percent_of_their_mean_size": 25.6}, "dielectric-dependent r²SCAN hybrid against r²SCAN": {"on_each_member's_sign": {"agree": 7, "disagree": 0}, "on_each_pair's_order": {"agree": 19, "disagree": 0, "too_close_to_tell": 2}, "mean_difference": 0.00286, "mean_absolute_difference_as_percent_of_the_mean_size": 2.8, "mean_absolute_difference_in_changes_between_members_as_percent_of_their_mean_size": 6.6}}}]}